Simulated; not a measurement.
{"formula": "C10H18N2O7Zn", "space_group": "P-1", "property": "refractive index and optical absorption", "method": {"name": "r²SCAN+rVV10 by independent particles, moved to HSE06's gap, without excitons, local fields, phonons or spin–orbit coupling", "program": "dft", "known_error": "In our tests on 54 crystals with direct gaps over 1.2 eV, it missed the refractive index measured below the gap by 3% on average, while Abbe numbers were about a quarter too high, and absorption near the edge was often only half the measured."}, "notes": ["Local fields would lower the index and the absorption most for light polarised perpendicular to its layers. In our tests on four layered semiconductors, that index less the one within the layers was 0.2 to 0.6 too high, so a large birefringence may be half the real one, and a small one many times too small or of the wrong sign.", "Coordinates of k are in the reciprocal axes of the conventional cell.", "The remaining notes are on the crystal's structure and ground state.", "The gap in r²SCAN+rVV10 is typically 20 to 30% too narrow, by our tests."], "structure": {"cell": {"a": 5.405, "b": 10.226, "c": 12.059, "alpha": 82.73, "beta": 87.42, "gamma": 89.81}, "sites": [["N", "2i", 0.0771, 0.0348, 0.1452], ["N", "2i", 0.2491, 0.9859, 0.606], ["H", "2i", 0.0558, 0.1479, -0.0115], ["H", "2i", 0.0125, 0.3641, 0.469], ["H", "2i", 0.0302, 0.3452, 0.3411], ["H", "2i", 0.0525, 0.6821, 0.347], ["H", "2i", 0.0454, 0.5714, 0.0454], ["H", "2i", 0.104, 0.0959, 0.4012], ["H", "2i", 0.0971, 0.9219, 0.4068], ["H", "2i", 0.1654, 0.9503, 0.1759], ["H", "2i", 0.1841, 0.1088, 0.1674], ["H", "2i", 0.164, 0.5451, 0.3939], ["H", "2i", 0.1889, 0.4771, 0.7436], ["H", "2i", 0.2808, 0.0229, 0.9926], ["H", "2i", 0.2303, 0.3488, 0.0945], ["H", "2i", 0.2506, 0.7669, 0.1001], ["H", "2i", 0.3427, 0.0709, 0.5746], ["H", "2i", 0.3397, 0.9079, 0.5764], ["H", "2i", 0.378, 0.2826, 0.4564], ["H", "2i", 0.3953, 0.721, 0.4653], ["Zn", "2i", 0.2563, 0.9642, 0.7725], ["C", "2i", 0.0023, 0.0066, 0.4364], ["C", "2i", 0.0925, 0.0454, 0.0216], ["C", "2i", 0.2137, 0.5597, 0.0909], ["C", "2i", 0.3155, 0.4359, 0.1186], ["C", "2i", 0.3434, 0.2217, 0.7846], ["C", "2i", 0.3269, 0.6699, 0.122], ["C", "2i", 0.3507, 0.7098, 0.7979], ["C", "2i", 0.3565, 0.4667, 0.7898], ["C", "2i", 0.4592, 0.3424, 0.8172], ["C", "2i", 0.4676, 0.5778, 0.8224], ["O", "2i", 0.1245, 0.3743, 0.4013], ["O", "2i", 0.1368, 0.2259, 0.7421], ["O", "2i", 0.1439, 0.7217, 0.7554], ["O", "2i", 0.154, 0.6383, 0.4063], ["O", "2i", 0.464, 0.1136, 0.8062], ["O", "2i", 0.4675, 0.8101, 0.8244], ["O", "2i", 0.4998, 0.2242, 0.4951]], "relaxed_in": "r²SCAN+rVV10", "starting_structure": "a measured one from the Crystallography Open Database"}, "values": {"refractive_index_at_long_wavelengths": 1.66, "electronic_permittivity": 2.77, "refractive_index_at_589_nm": 1.69, "refractive_index_at_589_nm_by_polarisation": {"at 33° from c": 1.51, "at 32° from a": 1.78, "at 15° from b": 1.78}, "birefringence_at_long_wavelengths": 0.244, "birefringence_at_589_nm": 0.273, "abbe_number": 29, "onset_of_direct_absorption_at_1_per_μm_eV": 4.83, "onset_above_band_gap_eV": 0.01, "onset_of_direct_absorption_at_10_per_μm_eV": 4.92, "direct_absorption_at_589_nm_per_μm": 0, "efficiency_of_an_ideal_solar_cell_0.5_μm_thick_by_direct_absorption_percent": 0.0}, "ground_state": {"method": "r²SCAN+rVV10", "program": "dft", "energy_above_hull_meV_per_atom": 93, "magnetic_order": "none"}, "notes_on_the_results": {"notes": ["Every transition is moved up by 0.91 eV, which makes the least direct gap 4.82 eV, as in HSE06. That is also its band gap, to within 0.02 eV.", "The transition across r²SCAN+rVV10's least direct gap, at the zone-boundary point k = (0.5, −0.5, 0), is weak: its Kane energy 2|p|²/m is 0.32 eV, as a mean over polarisations. The first transition at that point whose mean Kane energy is 1 eV or more lies 0.18 eV higher.", "Some polarisation reaches 1 per μm at 4.82 eV, and at 5.36 eV all of them do, a spread of 0.54 eV. The first polarisation lies at 39° from a and the last at 35° from c, 90° apart.", "Up to 12 eV, the mean ε₂, smoothed by 0.1 eV, has peaks of 3.4 at 5.6 eV and 1.1 at 8.0 eV.", "The onsets share the error of HSE06's gap. In our tests on crystals other than halides to which it gave 4 to 6 eV, HSE06 missed 14 measured band gaps by 0.4 eV on average, nearly always too narrow, and 28 edges of absorption by as much, either way.", "The remaining notes are on the crystal's structure and ground state.", "Its volume ends 6% smaller than in the measured structure from which it began. The calculation leaves out thermal and zero-point expansion."]}, "run_times": {"this_property": ["HSE06 single point with band energies (76 atoms, 8 k-points, bands at 4 k-points): 26 s on 32 vCPUs (AMD EPYC).", "r²SCAN+rVV10 single point with independent-particle optics (76 atoms, 30 k-points, 292 bands, k·p interpolation between the k-points): 74 s on 16 vCPUs (AMD EPYC).", "r²SCAN+rVV10 single point with independent-particle optics (76 atoms, 30 k-points, 1 k-point for the optics, 110 empty bands): 44 s on 16 vCPUs (AMD EPYC).", "Together these used 45 vCPU-minutes."]}}